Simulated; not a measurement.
{"material": "amorphous SiO₂/largely crystalline HfO₂ with an oxide layer of 50% Mg and 50% Y", "family": "dipole layers between amorphous silica and largely crystalline hafnia", "design": {"dopant": "Mg", "codopant": "Y", "share": 50}, "added_cations_1e14_per_cm2": {"Mg": 3.63, "Y": 3.63}, "method": "Learned potentials made this structure. NEP89 quenched the two films, and PET-MAD relaxed them, and then, with every mass set to 25 u, melted the middle of the stack at 5000 K, held it at 3200 K for 4.5 ps, cooled it to 1400 K in 9 ps and then to 100 K, and relaxed it. r²SCAN at 500 eV (PAW, Γ point, dipole correction) then relaxed it for up to 12 steps, towards 0.12 eV/Å. Atoms tagged 0 stayed where the potentials put them, and those tagged 2 moved as one body. The undoped stacks' and crystalline oxides' values were calculated beforehand in the DFT code, with the same PAW files. A threshold shift is the vacuum step of a blank, which is the same stack with a layer of HfO₂, less this stack's.", "check_against_measurements": "This method missed its check: for six elements, differences between mean shifts were 0.32 V off, where 0.25 was allowed and predicting no change gives 0.44. That supports a large change's direction, and not its size. The other quantities are unchecked. Measured with Y alone, in other stacks: −0.14 V for 0.1 nm of its oxide, and −0.22 V for 0.7 nm (Zheng et al., IEEE Transactions on Electron Devices, 2022).", "limits": "There is no silicon channel, gate metal or fixed charge, and the layer was put at the interface by hand. The potentials have no explicit long-range electrostatics. PET-MAD's energies favour large dipoles more than r²SCAN's do, so it probably exaggerates differences between layers. The slab's free faces can set its gap. The melt's height is fixed by an assumed volume for each oxide, which the added thickness mostly repeats.", "note": "This is one small glass. Its step scatters from glass to glass by 0.6 to 1.2 V, depending on the layer, so only the mean of many is a prediction. A state's shares are as the DFT code divides it among the atoms, and another division would give other shares.", "zero_of_the_shifts": "The blank only adds HfO₂ to HfO₂, which should shift nothing, yet its vacuum step lies 0.26 ± 0.05 V from that of the stack with no layer, for an unknown cause. So the zero of these shifts is unsure by about that much, and those from the blank were mostly more negative than the measured ones.", "threshold_shift_of_all_cells_V": {"mean": -0.422, "standard_error": 0.072, "cells": 128, "mean_from_the_stack_with_no_layer": -0.158}, "r2SCAN": {"vacuum_step_hafnia_less_silica_eV": -1.182, "slab_gap_eV": 4.36, "highest_filled_state_shares": {"Si": 0.04, "O": 0.95, "Hf": 0.0, "Mg": 0.01, "Y": 0.0}, "lowest_empty_state_shares": {"Si": 0.0, "O": 0.42, "Hf": 0.56, "Mg": 0.0, "Y": 0.02}, "threshold_shift_V": 0.331, "largest_force_left_eV_per_angstrom": 0.077, "dopants": {"Mg": {"effective_coordination_number": 4.31, "oxygen_bond_angstrom": 2.048, "share_of_its_oxygens_on_Si": 0.73, "share_of_its_oxygens_on_Hf": 0.47}, "Y": {"effective_coordination_number": 5.15, "oxygen_bond_angstrom": 2.248, "share_of_its_oxygens_on_Si": 0.44, "share_of_its_oxygens_on_Hf": 0.67}}, "Si_O_Si_bridges": 39, "oxygens_on_one_Si": 18, "O_O_bonds": 0}, "structure_from_the_learned_potentials": {"cell_angstrom": [10.5, 10.5, 29.0], "elements": "Si O Si O O O O O O Si O O O O Si Si O Si O Si O O O O Si O Si Si O O Si O O Si Si Si O O O Si O Si O O O Si Si Si Si O O O O O O O O O O O Si Si O O Si O O Si O O O O O O O Hf Hf O O Hf O O O Hf O O Hf O Hf O O Hf O Hf O O Hf Hf O O Hf O O Hf O O O O Hf Hf Hf O O O O O Hf O Hf O O O O O O O O Hf Hf O O O Hf Hf Hf O O O O O O Hf Hf O Mg O O Y O O O Mg O Y O Mg Y O Mg Y O O", "tags": "000101000011010100011110011110011111011001010010000110010001110111100011112121111121212121212111112212112121222211122122222112111221221212221222111111111111111111", "positions_angstrom": [[9.522, 5.212, 6.545], [1.116, 10.161, 7.755], [8.882, 2.516, 6.538], [2.474, 0.289, 14.391], [2.77, 6.05, 5.712], [8.748, 2.765, 12.335], [8.828, 3.955, 5.761], [6.67, 3.954, 9.111], [2.35, 8.626, 5.83], [1.227, 9.735, 6.166], [0.3, 4.32, 11.782], [8.658, 5.487, 12.851], [7.623, 1.512, 6.271], [4.239, 8.454, 10.062], [9.323, 7.994, 6.484], [3.45, 4.493, 9.258], [2.025, 3.406, 5.45], [4.542, 7.228, 8.995], [2.175, 1.933, 7.501], [2.994, 0.754, 12.925], [8.479, 0.839, 10.702], [0.174, 1.112, 9.384], [1.973, 1.924, 12.399], [5.944, 7.46, 8.177], [6.15, 8.318, 6.797], [4.492, 1.276, 13.302], [1.079, 4.079, 15.191], [0.146, 8.034, 9.473], [2.879, 0.368, 9.566], [8.635, 5.38, 7.912], [1.447, 2.0, 6.043], [7.244, 0.768, 13.052], [6.338, 2.255, 11.033], [10.114, 9.792, 15.357], [9.16, 4.327, 11.914], [6.845, 3.097, 16.237], [1.71, 0.561, 5.323], [4.258, 3.154, 9.683], [4.873, 3.703, 19.861], [3.375, 7.465, 6.281], [9.518, 6.581, 5.702], [7.636, 1.641, 11.796], [7.717, 8.217, 6.377], [4.405, 5.763, 9.627], [3.365, 7.484, 7.906], [2.111, 4.739, 6.426], [1.185, 5.539, 11.046], [8.258, 4.146, 8.888], [6.875, 0.624, 7.437], [3.033, 4.495, 7.722], [9.944, 7.774, 7.991], [10.093, 0.76, 14.648], [10.36, 3.496, 14.329], [5.924, 9.937, 6.889], [8.842, 2.826, 8.136], [9.665, 9.199, 10.024], [4.935, 7.755, 5.825], [0.576, 4.932, 6.924], [10.242, 9.147, 5.796], [0.211, 6.584, 10.252], [9.264, 0.177, 9.482], [5.805, 2.675, 9.562], [5.98, 1.523, 8.429], [2.53, 3.784, 14.517], [2.944, 9.418, 10.377], [8.774, 4.428, 10.353], [0.891, 5.633, 15.62], [1.67, 0.915, 8.653], [10.326, 1.927, 6.166], [8.086, 10.448, 8.282], [2.054, 4.538, 10.054], [2.196, 5.881, 12.209], [9.98, 6.247, 18.044], [10.043, 9.219, 18.33], [1.302, 4.702, 23.673], [1.28, 10.289, 18.294], [8.307, 6.147, 22.143], [2.925, 1.234, 18.051], [1.023, 9.758, 16.293], [10.05, 7.651, 19.569], [1.222, 3.628, 19.46], [1.242, 1.131, 19.987], [6.55, 2.311, 21.667], [10.052, 2.464, 19.549], [1.295, 2.258, 23.61], [9.926, 1.29, 17.885], [3.051, 3.554, 23.249], [4.559, 0.501, 16.283], [6.552, 3.561, 23.253], [8.45, 3.694, 19.138], [4.805, 9.952, 23.669], [4.839, 10.464, 18.337], [10.049, 7.554, 21.652], [3.088, 7.777, 19.526], [8.342, 1.216, 20.027], [1.343, 6.43, 19.951], [8.303, 10.323, 18.248], [5.978, 0.722, 14.584], [6.555, 10.281, 21.856], [8.308, 9.959, 23.667], [6.663, 2.598, 19.558], [3.055, 5.025, 21.857], [3.144, 9.196, 17.826], [6.551, 7.814, 19.558], [10.052, 10.28, 21.846], [4.717, 1.183, 19.988], [3.05, 2.304, 21.662], [7.503, 1.657, 15.834], [4.805, 0.895, 22.147], [10.055, 8.808, 23.235], [1.303, 0.892, 22.135], [10.044, 2.308, 21.656], [6.572, 1.142, 18.232], [6.297, 3.77, 17.699], [8.236, 6.43, 19.914], [8.303, 2.266, 23.619], [4.805, 6.143, 22.146], [6.369, 6.401, 18.037], [3.056, 8.806, 23.24], [6.565, 7.559, 21.661], [3.059, 7.552, 21.657], [3.057, 10.277, 21.849], [4.799, 4.704, 23.677], [8.084, 6.721, 16.095], [6.514, 9.14, 17.818], [1.304, 7.511, 23.605], [1.443, 8.912, 19.756], [3.024, 2.578, 19.545], [8.156, 5.464, 17.731], [8.315, 7.515, 23.618], [6.554, 5.032, 21.864], [4.784, 6.403, 20.061], [8.303, 0.899, 22.141], [1.304, 6.138, 22.139], [4.792, 5.149, 18.45], [4.798, 2.261, 23.623], [5.697, 9.256, 14.871], [4.81, 7.512, 23.616], [8.304, 4.709, 23.674], [10.054, 5.025, 21.853], [4.814, 8.946, 19.75], [6.56, 8.809, 23.245], [10.05, 3.555, 23.245], [1.306, 9.952, 23.66], [9.569, 2.239, 15.921], [8.245, 3.997, 16.225], [8.176, 8.969, 19.786], [1.429, 5.202, 17.912], [1.642, 8.578, 9.875], [3.376, 3.821, 17.791], [3.268, 6.457, 17.949], [7.136, 8.444, 15.999], [5.478, 2.982, 15.371], [3.303, 9.295, 15.594], [1.04, 3.214, 16.579], [0.08, 1.91, 13.169], [9.583, 6.437, 14.578], [2.993, 9.921, 11.926], [2.384, 3.89, 12.588], [3.358, 2.378, 16.044], [10.114, 8.49, 14.413], [8.686, 9.724, 16.245]]}, "structure_after_r2SCAN": {"cell_angstrom": [10.5, 10.5, 29.0], "elements": "Si O Si O O O O O O Si O O O O Si Si O Si O Si O O O O Si O Si Si O O Si O O Si Si Si O O O Si O Si O O O Si Si Si Si O O O O O O O O O O O Si Si O O Si O O Si O O O O O O O Hf Hf O O Hf O O O Hf O O Hf O Hf O O Hf O Hf O O Hf Hf O O Hf O O Hf O O O O Hf Hf Hf O O O O O Hf O Hf O O O O O O O O Hf Hf O O O Hf Hf Hf O O O O O O Hf Hf O Mg O O Y O O O Mg O Y O Mg Y O Mg Y O O", "tags": "000101000011010100011110011110011111011001010010000110010001110111100011112121111121212121212111112212112121222211122122222112111221221212221222111111111111111111", "positions_angstrom": [[9.522, 5.212, 6.545], [1.116, 10.161, 7.755], [8.882, 2.516, 6.538], [2.205, 0.15, 14.38], [2.77, 6.05, 5.712], [8.682, 2.672, 12.278], [8.828, 3.955, 5.761], [6.67, 3.954, 9.111], [2.35, 8.626, 5.83], [1.227, 9.735, 6.166], [0.25, 4.32, 11.848], [8.497, 5.356, 12.844], [7.623, 1.512, 6.271], [4.232, 8.457, 10.062], [9.323, 7.994, 6.484], [3.411, 4.501, 9.268], [2.025, 3.406, 5.45], [4.542, 7.228, 8.995], [2.175, 1.933, 7.501], [2.777, 0.65, 12.942], [8.401, 0.724, 10.745], [0.155, 1.088, 9.394], [1.758, 1.823, 12.433], [5.944, 7.46, 8.177], [6.15, 8.318, 6.797], [4.255, 1.188, 13.34], [0.754, 3.907, 15.241], [0.126, 8.005, 9.484], [2.87, 0.353, 9.569], [8.635, 5.38, 7.912], [1.447, 2.0, 6.043], [7.052, 0.768, 13.083], [6.279, 2.222, 11.012], [9.791, 9.618, 15.385], [9.103, 4.243, 11.916], [6.536, 2.947, 16.289], [1.71, 0.561, 5.323], [4.236, 3.162, 9.664], [4.516, 3.54, 19.915], [3.375, 7.465, 6.281], [9.518, 6.581, 5.702], [7.533, 1.566, 11.799], [7.717, 8.217, 6.377], [4.368, 5.77, 9.636], [3.365, 7.484, 7.906], [2.111, 4.739, 6.426], [1.161, 5.511, 11.073], [8.258, 4.146, 8.888], [6.875, 0.624, 7.437], [3.033, 4.495, 7.722], [9.944, 7.774, 7.991], [9.783, 0.586, 14.683], [10.079, 3.314, 14.337], [5.924, 9.937, 6.889], [8.842, 2.826, 8.136], [9.658, 9.174, 10.039], [4.935, 7.755, 5.825], [0.576, 4.932, 6.924], [10.242, 9.147, 5.796], [0.191, 6.577, 10.298], [9.24, 0.152, 9.506], [5.781, 2.683, 9.545], [5.98, 1.523, 8.429], [2.231, 3.661, 14.603], [2.909, 9.389, 10.358], [8.806, 4.396, 10.341], [0.523, 5.45, 15.678], [1.67, 0.915, 8.653], [10.326, 1.927, 6.166], [8.086, 10.448, 8.282], [1.986, 4.539, 10.017], [2.198, 5.796, 12.23], [9.624, 6.095, 18.082], [9.695, 9.058, 18.371], [0.931, 4.541, 23.708], [0.935, 10.117, 18.312], [7.936, 5.986, 22.178], [2.58, 1.057, 18.067], [0.698, 9.584, 16.31], [9.699, 7.492, 19.605], [0.859, 3.455, 19.486], [0.886, 0.959, 20.014], [6.179, 2.15, 21.702], [9.698, 2.289, 19.59], [0.924, 2.098, 23.645], [9.588, 1.122, 17.915], [2.68, 3.394, 23.284], [4.267, 0.35, 16.296], [6.181, 3.4, 23.288], [8.098, 3.522, 19.178], [4.434, 9.792, 23.705], [4.489, 10.296, 18.365], [9.678, 7.393, 21.687], [2.735, 7.612, 19.556], [7.988, 1.046, 20.06], [0.979, 6.268, 19.986], [7.956, 10.159, 18.281], [5.737, 0.612, 14.594], [6.184, 10.12, 21.891], [7.937, 9.798, 23.702], [6.309, 2.429, 19.599], [2.684, 4.864, 21.893], [2.813, 9.017, 17.829], [6.188, 7.654, 19.595], [9.68, 10.12, 21.881], [4.345, 1.017, 20.013], [2.679, 2.143, 21.697], [7.204, 1.501, 15.918], [4.434, 0.735, 22.182], [9.684, 8.647, 23.271], [0.932, 0.732, 22.17], [9.673, 2.147, 21.691], [6.215, 0.976, 18.279], [5.952, 3.592, 17.74], [7.873, 6.267, 19.947], [7.932, 2.105, 23.654], [4.434, 5.983, 22.181], [6.006, 6.222, 18.093], [2.685, 8.646, 23.275], [6.194, 7.398, 21.696], [2.688, 7.392, 21.692], [2.686, 10.116, 21.884], [4.428, 4.544, 23.713], [7.712, 6.569, 16.15], [6.159, 8.973, 17.838], [0.933, 7.35, 23.64], [1.103, 8.752, 19.777], [2.662, 2.399, 19.576], [7.8, 5.32, 17.789], [7.944, 7.354, 23.653], [6.183, 4.871, 21.899], [4.418, 6.243, 20.102], [7.932, 0.739, 22.176], [0.933, 5.978, 22.174], [4.434, 4.976, 18.505], [4.427, 2.101, 23.658], [5.427, 9.159, 14.846], [4.439, 7.351, 23.651], [7.933, 4.549, 23.709], [9.683, 4.865, 21.888], [4.455, 8.788, 19.783], [6.189, 8.648, 23.281], [9.679, 3.394, 23.28], [0.935, 9.792, 23.695], [9.264, 2.064, 15.964], [7.927, 3.852, 16.278], [7.812, 8.806, 19.812], [1.068, 5.033, 17.958], [1.636, 8.54, 9.823], [3.028, 3.636, 17.842], [2.909, 6.271, 18.004], [6.799, 8.311, 16.025], [5.184, 2.828, 15.402], [3.032, 9.159, 15.594], [0.702, 3.026, 16.614], [-0.122, 1.711, 13.226], [9.225, 6.279, 14.646], [2.848, 9.849, 11.917], [2.178, 3.799, 12.681], [3.055, 2.218, 16.091], [9.78, 8.315, 14.443], [8.365, 9.563, 16.276]]}, "run_times": ["melt and quench of 2 cells with the learned potential PET-MAD, 64 runs (162 atoms): 3,751 to 5,517 s each on 4 vCPUs (AMD EPYC).", "r²SCAN relaxation, 128 runs (162 atoms): 134 to 1,151 s each on 16 vCPUs (AMD EPYC, Intel Xeon).", "HSE06 single point, 4 runs (162 atoms): 426 to 586 s each on 16 vCPUs (AMD EPYC)."]}